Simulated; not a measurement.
{"formula": "Cs2Te3", "space_group": "Cmc2_1", "property": "point defect", "of": {"defect": "Se on Te's site", "site": ["Te", "8b", 0.2495, 0.3326, 0.8516]}, "method": {"name": "r²SCAN+rVV10 supercell at one k-point, searched from several starting structures in PBEsol, corrected for its size, and set against HSE06's band edges", "program": "VASP 6.6.1, with our DFT code for the band edges and the permittivity, and pydefect 0.10.1 for the correction"}, "notes": ["Charges from +2 to −2 were calculated, in a supercell of 50 atoms whose images lie 12.1 Å apart. There, at one mean-value k-point, away from Γ, VASP relaxed 16 defect structures with PBEsol, and then, with r²SCAN+rVV10, the best at each charge that the defect held. A relaxation stops, often at its first step in the second functional, once it is predicted to gain under 4 meV more in the first or 8 meV in the second, and that gain is counted. One that runs out of steps may have up to 50 meV left. The size correction (after Kumagai and Oba) uses a static permittivity of 6.0 to 14.5 by axis. Of two sites it is on the one that is lowest at a charge of 0, by 0.28 eV in PBEsol. Its other charges were started only there, and on another site its levels may differ.", "An electron that might trap itself beside it wasn't sought. Only the nearest neighbours are listed, so longer bonds may be left out.", "The remaining notes are on the crystal's structure and ground state.", "Without spin–orbit coupling, a narrow gap in r²SCAN+rVV10 of a compound of Sb, Te, Hg or Tl can be too wide as well as too narrow."], "structure": {"cell": {"a": 8.581, "b": 12.132, "c": 8.567}, "sites": [["Cs", "4a", 0, 0.0802, 0], ["Cs", "4a", 0, 0.4095, 0.2168], ["Te", "4a", 0, 0.2808, 0.6539], ["Te", "8b", 0.2495, 0.3326, 0.8516]], "relaxed_in": "r²SCAN+rVV10", "starting_structure": "a calculated one from the Materials Project"}, "values": {"host_band_gap_eV": 1.16, "stable_charges": [0], "transition_levels": [], "formation_energy_with_fermi_level_at_valence_band_top_eV": {"0": 0.06, "-1": 1.61, "-2": 2.75}, "formation_energy_with_fermi_level_in_mid_gap_eV": 0.06, "growth_for_these_energies": {"favours_the_defect": "most", "chemical_potentials_from_elements_at_0_K_eV": {"Se": -0.39, "Te": -0.09}, "in_equilibrium_with": ["solid Cs₂TeSe₂ (structure by analogy)"]}}, "ground_state": {"method": "r²SCAN+rVV10", "program": "our DFT code", "energy_above_hull_meV_per_atom": 0, "magnetic_order": "none"}, "notes_on_the_results": {"notes": ["Aligned by the mean electrostatic potential, HSE06's valence-band top lies 0.28 eV below r²SCAN+rVV10's, and its conduction-band bottom 0.13 eV above r²SCAN+rVV10's, whose gap is 0.76 eV with the supercell's settings. These values leave out spin–orbit coupling, which narrows the ground state's gap by 0.05 eV. Unless it is said below, a deep level stays put while those edges move, so its depth changes by that edge's shift.", "The defect is neutral at every Fermi level, with no level in the gap. No negative state was found to be stable in the gap (though the crossing (0/−2) lies only 0.18 eV inside the conduction band).", "At a charge of 0, it has 1 Te at 2.57 Å, where Te had 1 Te at 2.80 Å.", "At a charge of −2 it or the atoms near it can rearrange, but the best such structure that was found misses being stable by 0.37 eV where it comes nearest: it has 1 Te at 2.70 Å, where Te had 1 Te at 2.80 Å (of which 1 Te is now 3.58 Å away), and lies 0.6 Å off the site."], "on_the_method": {"known_error": "This sort of defect wasn't checked systematically, but donors' levels deeper than 0.1 eV were 0.4 eV from measured ones on average, and anion vacancies' 0.6 eV; formation energies were 0.5 eV off for Schottky and Frenkel pairs, nearly all in halides, and a like calculation of neutral oxygen vacancies was 0.8 eV off."}}, "run_times": {"this_property": ["Our DFT code, r²SCAN single point, 2 runs (10 atoms): 14 s (3×3×3 k-mesh) and 29 s (90 k-points) on 4 vCPUs (AMD EPYC).", "Our DFT code, r²SCAN single point with band energies (10 atoms, 60 k-points, bands at 78 k-points): 23 s on 16 vCPUs (AMD EPYC).", "Our DFT code, r²SCAN single point with band energies (10 atoms, 60 k-points, bands at 17 k-points): 37 s on 4 vCPUs (AMD EPYC).", "Our DFT code, HSE06 single point with band energies (10 atoms, 48 k-points, bands at 3 k-points): 2.4 min on 32 vCPUs (Intel Xeon).", "Our DFT code, r²SCAN single point with band energies (10 atoms, 48 k-points, bands at 4 k-points): 20 s on 4 vCPUs (AMD EPYC).", "Our DFT code, r²SCAN DFPT Γ-point phonons, permittivity and Born charges with their ground state (10 atoms, 60 k-points, 240-point k-mesh for the density and further k-points of its own for the field's response): 5.3 min on 16 vCPUs (Intel Xeon).", "pydefect, finite-size charge corrections, 14 runs: 2 to 3 s each on 4 vCPUs (Intel Xeon), summing to 29 s.", "Its runs, timed or not, include those on the perfect crystal, and any on an element, but not those behind its hull of competing phases."]}}